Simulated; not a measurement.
{"formula": "NaMn2AsO6", "space_group": "R3", "property": "relaxed structure and formation energy", "method": {"name": "r²SCAN+U (U = 1.7 eV on Mn)", "program": "dft", "known_error": "On oxides and halides with a U in our tests, it missed measured formation enthalpies by 0.03 eV per atom and volumes by 1% on average. Its competing phases and elements may have used any of our builds. Put on one zero, their energies agreed within 0.13 meV per atom in nine of ten, but about one magnetic run in fifty ended in another state."}, "notes": ["A learned potential took the relaxation's first steps, and DFT finished it. No distortion of lower symmetry was looked for, except any that an order of spins or orbitals brings, so the crystal may be unstable against one.", "The hull is built from a list of measured and predicted phases of these elements, in the same method. Most of those were relaxed by a learned potential and then loosely by DFT, which in a few left the potential's cell as it was.", "The energies of the metals with a U, and of O₂, F₂ and Cl₂, each have a shift that is fitted to measured formation enthalpies.", "A label such as Mn1 counts that element's sites, in the structure's order.", "The formation energy is relative to bcc Na, Mn's fitted energy, black As (not its usual form) and O₂'s fitted energy.", "Our list of phases has no other structure of this formula, so none was compared.", "In our tests on oxides, the gap in r²SCAN with a U missed measured ones by 0.5 eV on average, and was about as often too wide as too narrow.", "r²SCAN+U can choose the wrong magnetic order, or give one to a crystal that really has none."], "structure": {"cell": {"a": 4.999, "c": 14.662}, "sites": [["Na", "3a", 0, 0, 0], ["Mn", "3a", 0, 0, 0.2017], ["Mn", "3a", 0, 0, 0.7214], ["As", "3a", 0, 0, 0.5235], ["O", "9b", 0.0366, 0.3388, 0.1248], ["O", "9b", 0.0714, 0.7182, 0.2681]], "relaxed_in": "r²SCAN+U (U = 1.7 eV on Mn)", "before_relaxation": {"source": "a calculated one from the Alexandria database", "space_group": "R3", "cell": {"a": 5.094, "c": 14.82}, "sites": [["Na", "3a", 0, 0, 0], ["Mn", "3a", 0, 0, 0.2044], ["Mn", "3a", 0, 0, 0.7234], ["As", "3a", 0, 0, 0.5257], ["O", "9b", 0.0353, 0.339, 0.1269], ["O", "9b", 0.075, 0.7195, 0.2715]]}}, "values": {"formation_energy_eV_per_atom": -1.847, "energy_above_hull_meV_per_atom": 45, "band_gap_eV": 1.28, "gap_is_direct": false, "least_direct_gap_eV": 1.37, "density_g_per_cm3": 4.77, "volume_Å3_per_atom": 10.58, "magnetic_order": "ferromagnetic", "kind_of_order_is_decided_in_this_method": true, "net_moment_μB_per_formula_unit": 8.0, "dimensions_of_bonding": 3, "is_polar": true, "nearest_neighbours_Å": {"As–O": 1.84, "Mn–O": 1.89, "Na–O": 2.19}, "neighbours": {"Na": "6 O (3 at 2.19 and 3 at 2.44 Å) [NaO₆ octahedron, uneven bonds, angles 70 to 102°; 3 more O at 3.17 Å]", "Mn1": "6 O (3 at 1.89 and 3 at 1.97 Å) [MnO₆ octahedron, angles 78 to 98°]", "Mn2": "6 O (3 at 2.10 and 3 at 2.28 Å) [MnO₆ octahedron, angles 67 to 100°]", "As": "6 O (3 at 1.84 and 3 at 1.85 Å) [AsO₆ octahedron, angles 82 to 98°]", "O1": "1 As at 1.84 Å, 2 Mn at 1.97 and 2.10 Å and 1 Na at 2.44 Å", "O2": "1 As at 1.85 Å, 2 Mn at 1.89 and 2.28 Å and 1 Na at 2.19 Å"}, "shortest_distances_of_other_pairs_Å": {"Na–Mn": 2.96, "Mn–Mn": 3.6}, "lowest_mixture_of_other_formulas": [{"formula": "NaMnAsO4", "space_group": "Pnma", "share_of_atoms": 0.583, "formation_energy_eV_per_atom": -1.914, "structure_is_from": "the Materials Project"}, {"formula": "NaMn6O12", "space_group": "C2/m", "share_of_atoms": 0.317, "formation_energy_eV_per_atom": -1.916, "structure_is_by_analogy": true}, {"formula": "MnAsO4", "space_group": "P2_1/c", "share_of_atoms": 0.1, "formation_energy_eV_per_atom": -1.692, "structure_is_from": "the Materials Project"}], "energy_above_that_mixture_meV_per_atom": 45}, "notes_on_the_results": {"notes": ["Through its 6 O, Na shares a face with 1 Mn, edges with 3 Mn, and corners with 3 Mn and 6 As. Through its 6 O, Mn1 shares a face with 1 Na, edges with 3 As, and corners with 3 Na and 6 Mn (Mn–O–Mn 124 to 145°). Through its 6 O, Mn2 shares a face with 1 As, edges with 3 Na, and corners with 6 Mn (Mn–O–Mn 124 to 145°) and 3 As. Through its 6 O, As shares a face with 1 Mn, edges with 3 Mn, and corners with 6 Na and 3 Mn.", "The gap depends on the magnetic order: on the k-points of the final runs in r²SCAN+U, an order with opposed spins at +0.6 meV per Mn has a gap about 0.4 eV wider than the given order's.", "Occupations of the d shells' natural orbitals, out of 1 for each spin, with U = 1.7 eV on Mn: Mn1, majority 0.99 × 3, 0.54 × 2 and minority 0.29 × 2, 0.12 × 2, 0.09; Mn2, majority 0.99 × 3, 0.97 × 2 and minority 0.09 × 2, 0.03 × 3.", "The band gap is indirect, from the zone-boundary point k = (0.5, 0, 0.5) to a point near k = (0.24, 0.29, 0.89). Both edges of the gap belong to the majority spin. The least direct gap within one spin lies at a point near k = (0.57, −0.15, 0.38). Here k is in the reciprocal axes of the conventional cell."]}, "run_times": {"relaxation_and_ground_state": ["The learned potential PET-OMat, first guess at the structure, which DFT may not use (10 atoms): 8 s on 4 vCPUs (Intel Xeon).", "r²SCAN+U single point, 7 runs (spin-polarised): from 12 s (10 atoms, 98 k-points, light settings) to 19 s (20 atoms, 49 k-points, light settings) on 4 vCPUs (Intel Xeon), summing to 1.8 min.", "r²SCAN+U single point, 8 runs (spin-polarised): from 11 s (20 atoms, 64 k-points, light settings) to 54 s (20 atoms, 256 k-points) on 16 vCPUs (Intel Xeon), summing to 2.7 min.", "r²SCAN+U relaxation, 4 runs (spin-polarised): from 12 s (20 atoms, 49 k-points, 7 steps) to 27 s (20 atoms, 48 k-points, 6 steps) on 16 vCPUs (Intel Xeon), summing to 67 s.", "r²SCAN+U single point with band energies, 2 runs (10 atoms, 8×8×8 k-mesh, spin-polarised): 20 s (bands at 66 k-points) and 35 s (bands at 139 k-points) on 16 vCPUs (Intel Xeon).", "Together these used 83 vCPU-minutes."]}}